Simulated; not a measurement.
{"formula": "Y3AlO6", "space_group": "Cmc2_1", "property": "surface energy and band edges", "of": {"face": "(1 1 0)", "termination": "O, with Y at 0.29 Å, O at 0.44 Å and Al at 1.03 Å beneath it as cut"}, "method": {"name": "r²SCAN on a slab, with HSE06 for the band edges that are marked so", "program": "dft", "known_error": "In our tests on ten faces, ionisation energies were on average 0.4 eV off in HSE06 and 0.8 in r²SCAN, and up to 1.1 and 1.7 too low (MgO), and seven faces' affinities 0.3 and 0.4 eV off on average, and up to 0.9 and 1.2; the surface energy is untested."}, "notes": ["The band edges are the crystal's own, and leave out the face's states in the gap.", "The cut breaks 21.1 Y–O (2.36 to 2.57 Å) bonds per nm², for the two new faces together.", "The slab is bare and stoichiometric. A learned potential (PET-OMat) chose its cut and starting positions, from which r²SCAN relaxed it, with its middle held. A reconstruction may have been missed.", "The remaining notes are on the crystal's structure and ground state.", "The gap in r²SCAN is typically 20 to 30% too narrow, by our tests."], "caution": "Some of these results are doubtful; see the notes after them.", "values": {"surface_energy_J_per_m2": 1.13, "ionisation_energy_eV": 5.47, "electron_affinity_eV": 0.36, "ionisation_energy_hse06_eV": 6.14, "electron_affinity_hse06_eV": 0.06, "gap_at_face_eV": 4.12, "empty_surface_states_below_conduction_bottom_eV": 0.99, "tensile_surface_stress_averaged_over_directions_N_per_m": 0.2, "outer_atoms_move_out_from_slab_middle_A": {"O": -0.21}}, "structure": {"cell": {"a": 8.818, "b": 11.051, "c": 5.355}, "sites": [["Y", "4a", 0, 0.1032, 0], ["Y", "8b", 0.1927, 0.3941, 0.0447], ["Al", "4a", 0, 0.3056, 0.5813], ["O", "4a", 0, 0.2864, 0.2539], ["O", "4a", 0, 0.4548, 0.7065], ["O", "8b", 0.153, 0.238, 0.7453], ["O", "8b", 0.1605, 0.0157, 0.2738]], "relaxed_in": "r²SCAN", "starting_structure": "a calculated one from the Materials Project", "slab": {"atoms": 60, "thickness_A": 20.7, "surface_cell": {"a": 5.35, "b": 7.07, "gamma": 90.0}}}, "ground_state": {"method": "r²SCAN", "program": "dft", "energy_above_hull_meV_per_atom": 15, "magnetic_order": "none"}, "notes_on_the_results": {"notes": ["Those differ slightly, which adds to the error of any difference between the runs, and can by itself fail a check.", "The lowest of the face's empty states lies only 1.35 eV under the vacuum level, and so may reach well outside the face.", "The remaining notes are on the crystal's structure and ground state.", "Learned potentials relaxed some other structures of this formula and put them higher, and DFT didn't calculate them, so one may still be lower."]}, "run_times": {"this_property": ["The learned potential PET-OMat, first guess at the structure, which DFT may not use (20 atoms): 10 s on 4 vCPUs (Intel Xeon).", "The learned potential PET-OMat, screening and relaxations of candidate slabs, 4 runs (at most 128 atoms): from 72 s (1 face) to 8.8 min (13 faces) on 16 vCPUs, summing to 16 min.", "r²SCAN relaxation in a fixed cell (40 atoms, 9 k-points, cell with vacuum, 4 steps): 4 s on one H100 GPU.", "r²SCAN relaxation in a fixed cell (60 atoms, 9 k-points, cell with vacuum, 6 steps): 57 s on 4 vCPUs (AMD EPYC 9R45).", "r²SCAN single point, 4 runs: from 21 s (20 atoms, 48 k-points) to 39 s (20 atoms, 54 k-points) on 4 vCPUs, summing to 2.0 min.", "r²SCAN single point, 3 runs: from 20 s (60 atoms, 12 k-points, cell with vacuum) to 2.6 min (120 atoms, 6 k-points, cell with vacuum) on 16 vCPUs, summing to 4.8 min.", "r²SCAN single point (120 atoms, 40 k-points, cell with vacuum): 13 s on one H100 GPU.", "r²SCAN single point with band energies, 3 runs (60 atoms, 12 k-points, bands at 22 k-points, cell with vacuum): 29 to 54 s each on 16 vCPUs, summing to 1.9 min.", "HSE06 single point with band energies (20 atoms, 36 k-points, bands at 5 k-points): 18 s on 16 vCPUs (AMD EPYC).", "r²SCAN single point with band energies (20 atoms, 36 k-points, bands at 1 k-point): 15 s on 4 vCPUs (Intel Xeon Platinum 8259CL).", "HSE06 single point (40 atoms, 6 k-points, cell with vacuum): 2.9 min on 16 vCPUs (AMD EPYC).", "r²SCAN relaxation in a fixed cell, 4 runs (6 k-points, cell with vacuum): from 18 s (60 atoms, 5 steps) to 28 s (40 atoms, 6 steps) on 16 vCPUs, summing to 86 s.", "r²SCAN single point, 6 runs: from 17 s to 86 s (both of those: 40 atoms, 6 k-points, cell with vacuum) on 4 vCPUs, summing to 3.5 min.", "r²SCAN single point, 7 runs: from 16 s (60 atoms, 12 k-points, cell with vacuum) to 5.6 min (120 atoms, 42 k-points, cell with vacuum) on 16 vCPUs, summing to 17 min.", "HSE06 single point, 2 runs (40 atoms, 6 k-points, cell with vacuum): 41 to 53 s each on 16 vCPUs (AMD EPYC).", "Together these used 13 vCPU-hours and 17 s of an H100.", "These runs were for 6 cuts of its faces together."]}}